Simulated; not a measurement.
{"formula": "NiCo3F8", "space_group": "P1", "property": "band gap", "method": {"name": "HSE06, without phonons or spin–orbit coupling", "program": "dft", "known_error": "In our tests on 44 magnetic insulators of 3d metals, HSE06 missed the measured gap, mostly an edge of absorption, by 0.7 eV on average, and was usually too wide."}, "notes": ["Whether the gap is direct is judged in the zone of the magnetic cell, which is twice as large as the crystal's primitive cell and folds its bands.", "Excitations within a partly filled d shell can absorb light far below this gap.", "The remaining notes are on the crystal's structure and ground state.", "r²SCAN+U can choose the wrong magnetic order, or give one to a crystal that really has none.", "With a U, an order of the d orbitals can distort a crystal far more than it really does."], "caution": "The crystal's structure or ground state is in some doubt; see the notes after the results.", "structure": {"cell": {"a": 4.025, "b": 6.686, "c": 6.687, "alpha": 72.41, "beta": 89.86, "gamma": 72.83}, "sites": [["Ni", "1a", 0, 0, 0], ["Co", "1a", 0.5892, 0.8041, 0.3954], ["Co", "1a", 0.6883, 0.6162, 0.9946], ["Co", "1a", 0.8983, 0.1908, 0.4], ["F", "1a", 0.0602, 0.8771, 0.3334], ["F", "1a", 0.1554, 0.6859, 0.9923], ["F", "1a", 0.4315, 0.1265, 0.4021], ["F", "1a", 0.5308, 0.9387, 0.0479], ["F", "1a", 0.6702, 0.6783, 0.6936], ["F", "1a", 0.7383, 0.5279, 0.3181], ["F", "1a", 0.8569, 0.2787, 0.0727], ["F", "1a", 0.9381, 0.1282, 0.7022]], "relaxed_in": "r²SCAN+U (U = 2.4 eV on Ni and 2.3 eV on Co)", "starting_structure": "a calculated one from the Alexandria database"}, "values": {"band_gap_eV": 4.89, "gap_type": "indirect, but nearly direct", "least_direct_gap_eV": 4.9, "sizes_of_the_largest_moments_within_atomic_spheres_μB": {"Co": 2.6, "Ni": 1.73}}, "ground_state": {"method": "r²SCAN+U", "program": "dft", "energy_above_hull_meV_per_atom": 109, "band_gap_eV": 3.77, "magnetic_order": "antiferromagnetic"}, "notes_on_the_results": {"notes": ["The remaining notes are on the crystal's structure and ground state.", "The crystal's structure is within 0.1 Å of space group Cm.", "The crystal's relaxation began in space group Cm with 12 atoms in the primitive cell, and didn't keep that symmetry."]}, "run_times": {"this_property": ["HSE06 single point with band energies (24 atoms, 18 k-points, bands at 6 k-points, spin-polarised): 94 s on 16 vCPUs (AMD EPYC)."]}}